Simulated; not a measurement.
{"material": "amorphous SiO₂/largely crystalline HfO₂ with an oxide layer of 50% La and 50% Zr, at 3.6×10¹⁴ cations/cm²", "family": "thinner and thicker dipole layers between amorphous silica and largely crystalline hafnia", "design": {"dopant": "La", "codopant": "Zr", "share": 50, "cations": 4}, "added_cations_1e14_per_cm2": {"La": 1.81, "Zr": 1.81}, "method": "Learned potentials made this structure. NEP89 quenched the two films, and PET-MAD relaxed them, and then, with every mass set to 25 u, melted the middle of the stack at 5000 K, held it at 3200 K for 4.5 ps, cooled it to 1400 K in 9 ps and then to 100 K, and relaxed it. r²SCAN at 500 eV (PAW, Γ point, dipole correction) then relaxed it for up to 12 steps, towards 0.12 eV/Å. Atoms tagged 0 stayed where the potentials put them, and those tagged 2 moved as one body. The undoped stacks' and crystalline oxides' values were calculated beforehand in the DFT code, with the same PAW files. A threshold shift is the vacuum step of a blank, which is the same stack with a layer of HfO₂, less this stack's. The blank's layer has as many cations as this one. What HSE06 adds to the blank is taken from a blank with eight. No cell was tested for whether bonds still join the silica to the hafnia.", "check_against_measurements": "At this dose the method failed its check. With La, Al and Y, mean shifts from the blank were 0.165 V off, where predicting no shift gives 0.166, though the three came out in the measured order. From the stack with no layer, which wasn't the check's zero, they were 0.05 V off. The measured values were interpolated or scaled from other doses, and the other elements and quantities are unchecked at this one. Measured with La alone, in other stacks: −55 mV for each 10¹⁴/cm² (Suarez-Segovia et al., IEEE Electron Device Letters), and −0.35 V from a cap of unknown dose (Sato et al., VLSI Symposium 2008). No measured shift was compared for Zr.", "limits": "There is no silicon channel, gate metal or fixed charge, and the layer was put at the interface by hand. The potentials have no explicit long-range electrostatics. PET-MAD's energies favour large dipoles more than r²SCAN's do, so it probably exaggerates differences between layers. The slab's free faces can set its gap. The melt's height is fixed by an assumed volume for each oxide, which the added thickness mostly repeats.", "note": "This is one small glass. Its step scatters from glass to glass by 0.6 to 1.2 V, depending on the layer, so only the mean of many is a prediction. A state's shares are as the DFT code divides it among the atoms, and another division would give other shares.", "zero_of_the_shifts": "The blank only adds HfO₂ to HfO₂, which should shift nothing, yet its vacuum step lies 0.21 ± 0.05 V from that of the stack with no layer, for an unknown cause. So the zero of these shifts is unsure by about that much, and those from the blank were mostly more negative than the measured ones.", "threshold_shift_of_all_cells_V": {"mean": -0.257, "standard_error": 0.071, "cells": 127, "mean_from_the_stack_with_no_layer": -0.046}, "r2SCAN": {"vacuum_step_hafnia_less_silica_eV": -0.668, "slab_gap_eV": 3.986, "highest_filled_state_shares": {"O": 0.95, "Si": 0.0, "Hf": 0.05, "La": 0.0, "Zr": 0.0}, "lowest_empty_state_shares": {"O": 0.39, "Si": 0.04, "Hf": 0.49, "La": 0.01, "Zr": 0.06}, "threshold_shift_V": -1.034, "largest_force_left_eV_per_angstrom": 0.075, "dopants": {"La": {"effective_coordination_number": 5.89, "oxygen_bond_angstrom": 2.438, "share_of_its_oxygens_on_Si": 0.38, "share_of_its_oxygens_on_Hf": 0.85}, "Zr": {"effective_coordination_number": 4.76, "oxygen_bond_angstrom": 2.032, "share_of_its_oxygens_on_Si": 0.4, "share_of_its_oxygens_on_Hf": 0.7}}, "Si_O_Si_bridges": 43, "oxygens_on_one_Si": 10, "O_O_bonds": 0}, "structure_from_the_learned_potentials": {"cell_angstrom": [10.5, 10.5, 28.0], "elements": "O Si Si O O Si Si O O Si O O Si O O O O O Si O O O O O O O O O Si O O Si O O O Si Si O O O Si O O O Si O O Si O O Si Si Si O Si O O O O Si O O Si Si Si O Si Si O O O O O O Hf O Hf Hf O O O O Hf Hf O Hf O O O O O O Hf Hf O O Hf Hf O O Hf O O Hf Hf O O O O Hf Hf O O Hf O O Hf O O O O O Hf O O Hf O Hf O Hf O O O O Hf O O O Hf O O O O Hf O O O La La Zr Zr O O O O", "tags": "01110100000101101000111101010101000000001111011110100011100101011101100111221122212122111222121122112212222111121121112212121211122222121122112111111111111", "positions_angstrom": [[0.079, 10.281, 7.722], [8.677, 3.265, 11.32], [7.226, 5.748, 10.717], [1.127, 3.483, 9.851], [1.404, 2.57, 7.518], [7.075, 3.522, 9.082], [5.028, 10.358, 7.086], [2.867, 2.865, 5.408], [10.083, 4.404, 7.742], [9.795, 4.608, 6.13], [2.537, 8.238, 8.491], [9.838, 0.723, 10.17], [1.362, 2.436, 5.897], [9.01, 9.231, 11.677], [6.271, 0.562, 10.951], [9.0, 10.304, 5.563], [8.219, 7.0, 10.592], [5.268, 10.115, 8.666], [1.043, 3.939, 8.318], [8.203, 4.44, 5.779], [8.615, 9.157, 9.162], [5.836, 6.049, 11.433], [1.275, 7.868, 12.61], [9.859, 6.35, 12.854], [4.459, 1.349, 6.783], [1.361, 5.14, 11.79], [0.972, 0.906, 5.506], [3.864, 10.045, 10.801], [0.024, 10.211, 6.085], [6.006, 2.977, 10.198], [4.045, 9.175, 6.554], [6.256, 2.041, 11.524], [6.815, 3.069, 7.562], [0.403, 8.743, 5.564], [2.076, 5.134, 7.923], [9.358, 0.05, 8.774], [3.682, 5.298, 8.145], [0.218, 3.483, 5.37], [10.279, 6.094, 5.681], [7.656, 1.917, 5.444], [4.218, 6.035, 11.315], [3.342, 6.545, 14.672], [8.06, 4.71, 11.634], [5.196, 2.286, 12.676], [0.621, 7.326, 6.304], [3.877, 5.468, 9.785], [0.731, 10.476, 12.487], [5.359, 9.95, 10.25], [6.364, 8.694, 10.582], [2.228, 7.192, 6.093], [0.622, 6.582, 11.87], [4.264, 2.882, 6.254], [7.805, 0.562, 6.308], [8.265, 0.832, 7.853], [10.378, 10.062, 11.2], [8.526, 3.049, 9.709], [7.005, 5.138, 9.215], [6.435, 10.212, 6.304], [4.238, 3.925, 7.512], [3.039, 5.099, 14.04], [4.31, 6.599, 7.392], [0.63, 6.826, 10.252], [3.308, 7.849, 7.102], [1.151, 3.606, 11.444], [1.069, 7.941, 9.166], [0.923, 9.258, 10.192], [7.058, 3.302, 5.992], [7.979, 8.569, 10.531], [3.719, 5.048, 12.538], [5.545, 3.432, 5.375], [0.199, 7.421, 7.888], [10.159, 3.118, 11.968], [9.111, 3.761, 15.044], [4.446, 7.198, 19.056], [4.256, 3.704, 21.104], [0.374, 3.707, 22.579], [5.333, 8.931, 18.435], [0.629, 5.514, 18.553], [5.672, 5.459, 20.621], [3.142, 5.454, 20.816], [2.816, 0.202, 22.627], [9.094, 8.902, 16.879], [6.92, 1.953, 22.205], [8.519, 7.036, 17.248], [8.393, 5.454, 20.817], [6.921, 8.952, 22.205], [4.329, 5.395, 16.965], [2.244, 1.777, 15.276], [6.665, 7.473, 17.896], [8.065, 7.202, 22.628], [5.625, 3.707, 22.576], [5.669, 1.957, 20.619], [3.523, 3.616, 16.907], [1.671, 8.951, 22.206], [7.772, 2.203, 12.13], [9.647, 0.502, 18.903], [1.671, 5.453, 22.207], [4.257, 7.204, 21.106], [3.668, 7.521, 11.605], [4.027, 9.01, 16.855], [1.67, 1.953, 22.205], [0.375, 0.206, 22.578], [10.047, 2.015, 16.836], [9.508, 3.704, 21.105], [9.507, 7.205, 21.105], [0.374, 7.208, 22.581], [0.42, 1.958, 20.621], [9.786, 3.699, 18.927], [9.066, 0.357, 15.112], [10.088, 5.544, 14.704], [5.608, 5.644, 18.425], [3.143, 8.953, 20.817], [9.976, 5.37, 16.889], [8.736, 3.681, 17.07], [8.066, 0.202, 22.627], [7.433, 2.204, 17.472], [8.629, 0.31, 17.168], [1.949, 6.723, 17.846], [2.815, 7.2, 22.629], [3.142, 1.955, 20.816], [9.653, 6.906, 18.94], [8.392, 8.954, 20.816], [2.932, 0.235, 16.452], [2.817, 3.703, 22.63], [1.662, 9.427, 15.667], [9.506, 0.204, 21.103], [2.001, 0.741, 18.03], [5.726, 1.696, 18.438], [4.78, 3.607, 18.755], [4.256, 0.204, 21.104], [5.624, 0.208, 22.577], [0.422, 5.458, 20.622], [8.393, 1.955, 20.815], [5.624, 7.207, 22.58], [2.749, 9.219, 12.189], [0.421, 8.957, 20.621], [1.808, 3.718, 17.966], [4.481, 0.213, 19.029], [6.921, 5.453, 22.206], [5.671, 8.957, 20.622], [6.756, 10.349, 17.907], [7.384, 5.072, 17.612], [8.067, 3.703, 22.629], [0.591, 1.952, 18.564], [4.487, 1.802, 16.813], [1.455, 4.665, 14.32], [2.11, 2.597, 12.264], [10.466, 1.952, 14.389], [9.945, 8.764, 14.468], [3.472, 1.995, 13.571], [2.499, 7.568, 16.165], [3.788, 3.816, 14.801], [0.726, 7.078, 15.352], [8.581, 6.853, 15.225], [3.464, 10.469, 13.586]]}, "structure_after_r2SCAN": {"cell_angstrom": [10.5, 10.5, 28.0], "elements": "O Si Si O O Si Si O O Si O O Si O O O O O Si O O O O O O O O O Si O O Si O O O Si Si O O O Si O O O Si O O Si O O Si Si Si O Si O O O O Si O O Si Si Si O Si Si O O O O O O Hf O Hf Hf O O O O Hf Hf O Hf O O O O O O Hf Hf O O Hf Hf O O Hf O O Hf Hf O O O O Hf Hf O O Hf O O Hf O O O O O Hf O O Hf O Hf O Hf O O O O Hf O O O Hf O O O O Hf O O O La La Zr Zr O O O O", "tags": "01110100000101101000111101010101000000001111011110100011100101011101100111221122212122111222121122112212222111121121112212121211122222121122112111111111111", "positions_angstrom": [[0.079, 10.281, 7.722], [8.782, 3.207, 11.295], [7.315, 5.691, 10.698], [1.12, 3.436, 9.822], [1.404, 2.57, 7.518], [7.146, 3.474, 9.081], [5.028, 10.358, 7.086], [2.867, 2.865, 5.408], [10.083, 4.404, 7.742], [9.795, 4.608, 6.13], [2.537, 8.238, 8.491], [9.879, 0.668, 10.183], [1.362, 2.436, 5.897], [9.051, 9.153, 11.644], [6.474, 0.453, 10.824], [9.0, 10.304, 5.563], [8.305, 6.944, 10.549], [5.268, 10.115, 8.666], [1.043, 3.939, 8.318], [8.203, 4.44, 5.779], [8.619, 9.146, 9.131], [5.93, 6.008, 11.406], [1.319, 7.745, 12.545], [9.974, 6.11, 12.718], [4.459, 1.349, 6.783], [1.58, 5.04, 11.724], [0.972, 0.906, 5.506], [3.994, 9.974, 10.941], [0.024, 10.211, 6.085], [6.1, 2.893, 10.196], [4.045, 9.175, 6.554], [6.4, 1.904, 11.473], [6.815, 3.069, 7.562], [0.403, 8.743, 5.564], [2.076, 5.134, 7.923], [9.358, 0.05, 8.774], [3.682, 5.298, 8.145], [0.218, 3.483, 5.37], [10.279, 6.094, 5.681], [7.656, 1.917, 5.444], [4.318, 5.925, 11.299], [3.395, 6.284, 14.568], [8.113, 4.627, 11.616], [5.326, 2.008, 12.626], [0.621, 7.326, 6.304], [3.938, 5.43, 9.763], [0.827, 10.349, 12.435], [5.433, 9.879, 10.238], [6.394, 8.584, 10.526], [2.228, 7.192, 6.093], [0.748, 6.428, 11.799], [4.264, 2.882, 6.254], [7.805, 0.562, 6.308], [8.265, 0.832, 7.853], [10.425, 9.97, 11.168], [8.616, 3.007, 9.678], [7.078, 5.086, 9.202], [6.435, 10.212, 6.304], [4.238, 3.925, 7.512], [3.152, 4.838, 13.928], [4.31, 6.599, 7.392], [0.725, 6.695, 10.192], [3.308, 7.849, 7.102], [1.264, 3.507, 11.41], [1.092, 7.871, 9.154], [0.915, 9.162, 10.154], [7.058, 3.302, 5.992], [8.015, 8.506, 10.486], [3.895, 4.842, 12.453], [5.545, 3.432, 5.375], [0.199, 7.421, 7.888], [10.26, 3.097, 11.966], [9.152, 3.333, 14.834], [4.473, 6.701, 18.803], [4.312, 3.18, 20.855], [0.431, 3.183, 22.33], [5.348, 8.436, 18.187], [0.667, 5.022, 18.328], [5.728, 4.935, 20.373], [3.198, 4.93, 20.567], [2.872, -0.321, 22.378], [9.056, 8.424, 16.643], [6.976, 1.429, 21.956], [8.524, 6.544, 17.038], [8.45, 4.93, 20.568], [6.977, 8.428, 21.956], [4.303, 4.867, 16.77], [2.32, 1.626, 15.16], [6.66, 6.968, 17.628], [8.122, 6.678, 22.38], [5.681, 3.183, 22.328], [5.725, 1.433, 20.37], [3.509, 3.081, 16.706], [1.727, 8.427, 21.957], [7.907, 2.105, 12.078], [9.731, -0.018, 18.649], [1.727, 4.929, 21.958], [4.314, 6.68, 20.857], [3.736, 7.389, 11.65], [4.027, 8.596, 16.608], [1.727, 1.429, 21.956], [0.431, -0.317, 22.329], [10.086, 1.55, 16.615], [9.564, 3.18, 20.856], [9.563, 6.681, 20.856], [0.43, 6.684, 22.332], [0.476, 1.434, 20.372], [9.808, 3.191, 18.69], [9.042, -0.059, 14.908], [10.131, 5.12, 14.525], [5.612, 5.139, 18.176], [3.199, 8.429, 20.568], [10.023, 4.885, 16.66], [8.759, 3.202, 16.864], [8.122, -0.322, 22.378], [7.48, 1.71, 17.271], [8.646, -0.156, 16.959], [1.955, 6.304, 17.708], [2.872, 6.677, 22.38], [3.198, 1.432, 20.567], [9.663, 6.402, 18.708], [8.449, 8.43, 20.568], [3.034, -0.174, 16.039], [2.873, 3.179, 22.381], [1.633, 9.074, 15.4], [9.563, -0.319, 20.855], [2.127, 0.386, 17.652], [5.754, 1.186, 18.191], [4.778, 3.076, 18.529], [4.312, -0.32, 20.855], [5.68, -0.316, 22.328], [0.478, 4.934, 20.373], [8.449, 1.431, 20.566], [5.68, 6.683, 22.331], [2.842, 9.061, 12.269], [0.477, 8.433, 20.372], [1.826, 3.26, 17.796], [4.519, -0.287, 18.79], [6.978, 4.929, 21.957], [5.728, 8.433, 20.373], [6.774, 9.851, 17.66], [7.403, 4.586, 17.366], [8.123, 3.179, 22.38], [0.661, 1.453, 18.32], [4.6, 1.331, 16.51], [1.578, 4.356, 14.172], [2.237, 2.42, 12.086], [10.507, 1.54, 14.261], [9.862, 8.331, 14.305], [3.563, 1.831, 13.45], [2.437, 7.212, 16.049], [3.924, 3.53, 14.615], [0.699, 6.683, 15.228], [8.59, 6.358, 15.01], [3.55, 10.258, 13.737]]}, "run_times": ["melt and quench of 2 cells with the learned potential PET-MAD, 64 runs (155 atoms): 3,767 to 5,596 s each on 4 vCPUs (AMD EPYC, Intel Xeon).", "r²SCAN relaxation, 128 runs (155 atoms): 109 to 782 s each on 16 vCPUs (AMD EPYC, Intel Xeon).", "HSE06 single point, 3 runs (155 atoms): 532 to 714 s each on 16 vCPUs (AMD EPYC, Intel Xeon)."]}